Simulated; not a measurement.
{"formula": "Rb2MgGaSb2", "space_group": "Ibam", "property": "Bader charges", "method": {"name": "r²SCAN+rVV10, with Bader's analysis of the density", "program": "our DFT code", "known_error": "In our tests on over 100 crystals, our DFT code's and VASP's mean charges of an element differed by 0.01 e in the median, and by about 0.3 e at most, in perchlorates, where our DFT code's match a calculation with all the electrons."}, "notes": ["A Bader charge is not an oxidation state: in a salt it's usually smaller, and in an alloy it also counts how the atoms share the space.", "Our own script averages the atoms' charges, and gives any maximum of the density on a bond between two like atoms of a non-metal or metalloid to those atoms.", "Electrons between the atoms, as in an electride, count as an atom's unless the density has a maximum there.", "The values leave out spin–orbit coupling."], "values": {"mean_charges_e": {"Rb": 0.72, "Mg": 1.49, "Ga": 0.15, "Sb": -1.54}, "mean_basin_volumes_Å3": {"Rb": 31.5, "Mg": 8.4, "Ga": 22.2, "Sb": 53.1}}, "structure": {"cell": {"a": 6.993, "b": 16.321, "c": 6.998}, "sites": [["Rb", "8j", 0.2412, 0.3282, 0], ["Mg", "4a", 0, 0, 0.25], ["Ga", "4b", 0.5, 0, 0.25], ["Sb", "8j", 0.2479, 0.5931, 0]], "relaxed_in": "r²SCAN+rVV10", "starting_structure": "a calculated one from the Alexandria database"}, "ground_state": {"method": "r²SCAN+rVV10", "program": "our DFT code", "energy_above_hull_meV_per_atom": 58, "magnetic_order": "none"}, "run_times": {"this_property": ["Our DFT code, r²SCAN+rVV10 single point with Bader charges (12 atoms, 243 k-points): 26 s on 16 vCPUs (Intel Xeon)."]}}